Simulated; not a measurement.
{"molecule": "Mo(NH3)", "what": "How amminemolybdenum ionises, takes up an electron and breaks into ions, in the gas", "formula": "H3MoN", "ligands": {"NH3": "ammine"}, "about": "Each species is calculated as one molecule in vacuum, in its lowest form found. Molecules are chosen to fill series, and some have never been made.", "series": ["The ions of M(NH3), in the gas", "The ions of MoL (L neutral), in the gas", "The ions of Mo(CO)ₙ(NH3), in the gas", "Ions by the loss of NH3 from M(NH3), in the gas", "Ions by the loss of L from MoL (L neutral), in the gas", "Ions by the loss of NH3 from Mo(CO)ₙ(NH3), in the gas"], "method": {"program": "PySCF 2.15.1, with density fitting. Our own code converges most of its orbitals, by direct minimisation, moves the atoms, and does some of its sums in a faster order.", "structures": "Relaxed in ωB97X-D3(BJ) and def2-TZVP (def2-SVP on C and H past 12 atoms), with core potentials beyond Kr, and with diffuse s and p functions for an anion. Differences of its forces gave the harmonic vibrations. Hirshfeld's charges and spins rest on spherical, spin-restricted Hartree–Fock atoms in their ground configurations, with fractional fillings.", "search": "A neutral's shapes, conformers and spins were searched with the learned potential OrbMol-v2, and then with DFT. Each ion was relaxed in its likely spins, first in def2-SVP, from the neutral's structure, from forms that the potential proposed and, with up to 8 atoms, from stretched and bent ones. It's the lowest form that any start reached, even if its bonds changed. Other isomers weren't searched for, and may lie lower. A second search for Mo(NH3)⁻ started with a neutral ligand pulled off.", "energies": "Differences of single points on those structures, with all electrons and scalar relativity (X2C), in x2c-TZVPPall with diffuse s, p and d functions (on H, x2c-TZVPall with a diffuse s). Each electronic state is the lowest found in ωB97X-D3(BJ), and the other methods start from it. Open shells are unrestricted, and so is a singlet where that was found to lower it. The main method is ωB97M-V, whose VV10 term is added after convergence, and B2GP-PLYP is a double hybrid. Each species has the spin that is lowest in ωB97M-V, unless all three other functionals put another lower. PBE0, and r²SCAN more so, tend to spread a hole or an extra electron too widely, which makes such ions too stable. An anion counts only if it holds its electron, in ωB97M-V and at its own structure, since the energy of one that doesn't depends on the basis.", "CCSD(T)": "On BHandHLYP's determinant of the same state, in x2c-QZVPPall with diffuse s to f functions (on H, x2c-TZVPPall with diffuse s and p). The empty orbitals are cut to the natural ones with fillings over about 10⁻⁴, and MP2 adds the rest. The valence is correlated, with the outer core of groups 1 to 12 and the filled d shell of groups 13 and 14. It isn't extrapolated to a complete basis.", "shared_terms": "Every method's value includes the same spin–orbit shift, from two-component X2C with Boettger's screening, in a split-valence basis, with 30% exact and 70% non-collinear Slater exchange, whose spin part is scaled where a transition metal's spin would otherwise change. In tests that scaling itself lowered a state by up to 0.14 eV (2% of an ionisation energy), and which states had it isn't recorded. The shift can also miss much of a degenerate level's lowering, which matters most in small radicals of heavy metals. Adiabatic values and thresholds are for 0 K, with the same unscaled zero-point energies. Vertical ones have none. An affinity is positive where the anion lies below the neutral.", "neutrals_whose_search_was_refined_in_PBE0-D3(BJ)_in_dft": ["NH3"]}, "checks_against_measurements": ["On 24 measured vertical ionisation energies of transition metals' compounds (d⁰ and d¹⁰ halides and oxides, metallocenes and two carbonyls), ωB97M-V is off by a mean of 0.22 eV (2.3%), which passes the limit of 5% that was set beforehand, as do its trends. It had no case like this one, so this counts as unchecked.", "On 23 measured adiabatic ionisation energies of transition metals' compounds (small oxides, carbonyls, Cp compounds and three monofluorides), ωB97M-V is off by a mean of 0.22 eV (2.9%), which passes the limit of 5% that was set beforehand, as do its trends. It had no case like this one, so this counts as unchecked.", "On 36 measured adiabatic electron affinities of transition metals' compounds (mostly oxides and carbonyls, with only two halides), ωB97M-V is off by a mean of 0.20 eV (9.8%), which passes the limit of 12% that was set beforehand, as do its trends. It had no case like this one, so this counts as unchecked.", "On 14 measured vertical detachment energies (two thirds of them of metal halides' closed-shell anions), ωB97M-V is off by a mean of 0.13 eV (2.7%), but that is too few to judge. It gave no value for 1 more. Its mean signed error is -2.0%, and its largest is 0.22 eV. Its differences between related molecules are 17% off, and 5 of the 5 that are clearly not zero have the right sign. The other methods' mean errors are PBE0-D3(BJ) 11.1% on 14, r²SCAN-D4 15.0% on 14, B2GP-PLYP-D3(BJ) 5.4% on 14, CCSD(T) 1.2% on 14.", "On 16 measured thresholds of dissociative ionisation (of halomethanes, three hydrides and three carbonyls), ωB97M-V is off by a mean of 0.25 eV (2.1%), which passes the limit of 3% that was set beforehand, as do its trends. It had no case like this one, so this counts as unchecked.", "Vertical affinities and the other thresholds have no check of their own."], "check_of_the_search": "120 of these molecules, of up to 25 atoms, were drawn at random and calculated again from other starts, with twice the search. Of 63 main-group ones, 59 kept their ionisation energies and adiabatic affinity within 0.05 eV (about 0.5% of an ionisation energy), and in 1 a value changed by over 0.2 eV or only one search found the ion. Of 57 with a transition metal, 54 kept their ionisation energies and adiabatic affinity within 0.05 eV (about 0.5% of an ionisation energy), and in none a value changed by over 0.2 eV or only one search found the ion.", "check_in_a_second_code": "Psi4 1.11 repeated ωB97M-V's single points for 56 small molecules drawn at random, from its own first guess and with no search for the electronic state. Of 99 adiabatic ionisation energies and affinities, 88 agree within 0.02 eV (about 0.2% of an ionisation energy, or 1% of an affinity), and 9 differ by over 0.1 eV. In 8 of those Psi4's total energies are the higher, as they would be if it stopped in a higher state. The median difference is 0.3 meV. ", "doubts": ["Some of these results are doubtful; see the notes after them."], "ionisation": {"vertical_ionisation_energy": {"eV": {"ωB97M-V": 5.42, "PBE0-D3(BJ)": 5.63, "r²SCAN-D4": 5.78, "B2GP-PLYP-D3(BJ)": 5.48, "CCSD(T)": 5.61}, "agreement": "They agree on its sign, and span 0.36 eV (7% of ωB97M-V's).", "of_which_eV": {"spin–orbit": 0.0}}, "adiabatic_ionisation_energy": {"eV": {"ωB97M-V": 5.26, "PBE0-D3(BJ)": 5.42, "r²SCAN-D4": 5.53, "B2GP-PLYP-D3(BJ)": 5.28, "CCSD(T)": 5.4}, "agreement": "They agree on its sign, and span 0.27 eV (5% of ωB97M-V's).", "of_which_eV": {"zero-point": 0.05, "spin–orbit": 0.0}}, "the_ion's_relaxation_from_the_neutral's_structure_in_ωB97M-V_eV": -0.21, "the_orbital_that_is_emptied_in_ωB97M-V": {"percent_on": {"Mo 5s": 74, "Mo 4d": 13, "N 2p": 5, "beyond the free atoms' filled and partly filled shells": 6}, "rms_radius_Å": 2.1, "without_that_electron_it_is_a": "sextet"}}, "attachment": {"vertical_electron_affinity": {"eV": {"ωB97M-V": 0.3, "PBE0-D3(BJ)": 0.25, "r²SCAN-D4": 0.22, "CCSD(T)": 0.42}, "of_which_eV": {"spin–orbit": 0.0}}, "anion's_vertical_detachment_energy": {"the_ion_is": "loosely held pieces", "eV": {"ωB97M-V": 0.86, "PBE0-D3(BJ)": 0.54, "r²SCAN-D4": 0.47, "B2GP-PLYP-D3(BJ)": 0.74, "CCSD(T)": 0.87}, "agreement": "They agree on its sign, and span 0.40 eV (47% of ωB97M-V's).", "of_which_eV": {"spin–orbit": 0.0}}, "the_extra_electron's_orbital_in_the_relaxed_anion_in_ωB97M-V": {"percent_on": {"Mo 5s": 94, "beyond the free atoms' filled and partly filled shells": 4}, "rms_radius_Å": 2.8, "without_that_electron_it_is_a": "septet"}, "notes": ["Mo(NH3)⁻ has 1 stretched or broken Mo–N bond (3.73 Å). Without the long bond, its pieces are Mo (Hirshfeld charge -0.88) and NH3 (Hirshfeld charge -0.12).", "A spectrum is unlikely to show the adiabatic value, since that form is so unlike the neutral, and a barrier may lie between them.", "In the search's def2-SVP, the lowest form with the neutral's bonds is a sextet 0.4 eV higher, which may not be a minimum."]}, "breaking": {"a_threshold_is": "The least energy that an electron has to bring, for two parts at rest in their lowest forms. An ion can appear later than that, since no barrier or rate of breaking is calculated, and attachment happens only at the molecule's resonances, which aren't calculated either. A negative threshold means that the step gives out energy. To break a bond into neutrals or an ion pair, an electron usually has to excite the molecule first, which can take several eV more than the energy given. Only the breaks that are listed were calculated, and another, such as one within a ligand or the loss of H2 or HX, may need less.", "breaks": [{"parts": [{"species": "Mo", "name": "molybdenum atom", "spins": {"Mo": "septet", "Mo⁺": "sextet", "Mo⁻": "sextet"}, "in_ωB97M-V_eV": {"adiabatic ionisation energy": 6.91, "adiabatic electron affinity": 0.62}}, {"species": "NH3", "name": "ammonia", "spins": {"NH3": "singlet", "NH3⁺": "doublet"}, "in_ωB97M-V_eV": {"adiabatic ionisation energy": 10.12}, "notes": ["No form of NH3⁻ was found that holds its electron and lies less than 1 eV above NH3, in ωB97X-D3(BJ) and without zero-point energy."]}], "thresholds": [{"bond dissociation energy at 0 K": "Mo(NH3) → Mo + NH3", "eV": {"ωB97M-V": 0.2, "PBE0-D3(BJ)": 0.24, "r²SCAN-D4": 0.22, "CCSD(T)": 0.23}, "of_which_eV": {"zero-point": -0.06, "spin–orbit": 0.0}}, {"dissociative ionisation": "e⁻ + Mo(NH3) → Mo⁺ + NH3 + 2 e⁻", "eV": {"ωB97M-V": 7.12, "PBE0-D3(BJ)": 7.43, "r²SCAN-D4": 7.7, "B2GP-PLYP-D3(BJ)": 7.23, "CCSD(T)": 7.31}, "agreement": "They agree on its sign, and span 0.58 eV (8% of ωB97M-V's).", "of_which_eV": {"zero-point": -0.06, "spin–orbit": 0.0}}, {"dissociative ionisation": "e⁻ + Mo(NH3) → Mo + NH3⁺ + 2 e⁻", "eV": {"ωB97M-V": 10.32, "PBE0-D3(BJ)": 10.26, "r²SCAN-D4": 10.16, "B2GP-PLYP-D3(BJ)": 10.31, "CCSD(T)": 10.36}, "agreement": "They agree on its sign, and span 0.20 eV (2% of ωB97M-V's).", "of_which_eV": {"zero-point": -0.11, "spin–orbit": 0.0}}, {"dissociative attachment": "e⁻ + Mo(NH3) → Mo⁻ + NH3", "eV": {"ωB97M-V": -0.42, "PBE0-D3(BJ)": -0.11, "r²SCAN-D4": -0.1, "B2GP-PLYP-D3(BJ)": -0.31, "CCSD(T)": -0.48}, "agreement": "They agree on its sign, and span 0.38 eV (90% of ωB97M-V's).", "of_which_eV": {"zero-point": -0.06, "spin–orbit": 0.0}}, {"ion pair": "e⁻ + Mo(NH3) → Mo⁻ + NH3⁺ + e⁻", "eV": {"ωB97M-V": 9.7, "PBE0-D3(BJ)": 9.91, "r²SCAN-D4": 9.83, "B2GP-PLYP-D3(BJ)": 9.74, "CCSD(T)": 9.66}, "agreement": "They agree on its sign, and span 0.25 eV (3% of ωB97M-V's).", "of_which_eV": {"zero-point": -0.11, "spin–orbit": 0.0}}]}], "notes": ["In ωB97M-V the lowest dissociative ionisation here is e⁻ + Mo(NH3) → Mo⁺ + NH3 + 2 e⁻, at 7.12 eV. It's the lowest in the other methods too."]}, "structures": [{"species": "Mo(NH3)", "spin": "septet", "⟨S²⟩_in_ωB97M-V": 12.0, "spins_relaxed": ["singlet", "triplet", "quintet", "septet"], "electronic_energies_of_other_low_spins_over_this_one_eV": {"quintet": {"ωB97M-V": 0.09, "PBE0-D3(BJ)": 0.52, "r²SCAN-D4": 0.67, "B2GP-PLYP-D3(BJ)": 0.2}}, "starts_relaxed": {"by the learned potential": 84, "by DFT": 20}, "in_ωB97X-D3(BJ)": {"parts": [{"part": "Mo", "count": 1, "Hirshfeld_charge_e": -0.17, "Hirshfeld_spin": 5.85}, {"part": "NH3", "count": 1, "distances_Å": {"Mo–N": 2.53}, "Hirshfeld_charge_e": 0.17, "Hirshfeld_spin": 0.15}], "zero_point_energy_eV": 1.001, "harmonic_wavenumbers_cm⁻¹": "214 367 367 1132 1667 1667 3496 3617 3617", "atoms_Å": "Mo 0.000 0.000 0.000; N -0.705 1.479 -1.928; H -1.617 1.891 -1.764; H -0.759 0.955 -2.795; H -0.048 2.239 -2.071"}}, {"species": "Mo(NH3)⁺", "spin": "sextet", "⟨S²⟩_in_ωB97M-V": 8.75, "spins_relaxed": ["doublet", "quartet", "sextet", "octet"], "starts_relaxed": {"by the learned potential": 34, "by DFT": 7}, "in_ωB97X-D3(BJ)": {"parts": [{"part": "Mo", "count": 1, "Hirshfeld_spin": 4.89}, {"part": "NH3", "count": 1, "distances_Å": {"Mo–N": 2.235}, "Hirshfeld_charge_e": 0.35, "Hirshfeld_spin": 0.1}], "zero_point_energy_eV": 1.047, "harmonic_wavenumbers_cm⁻¹": "372 633 633 1327 1664 1664 3470 3560 3560", "atoms_Å": "Mo 0.000 0.000 0.000; N -0.628 1.309 -1.700; H -1.544 1.730 -1.550; H -0.687 0.802 -2.582; H 0.019 2.081 -1.857"}}, {"species": "Mo(NH3)⁻", "spin": "sextet", "⟨S²⟩_in_ωB97M-V": 8.78, "spins_relaxed": ["doublet", "quartet", "sextet", "octet"], "starts_relaxed": {"by the learned potential": 34, "by DFT": 14}, "in_ωB97X-D3(BJ)": {"parts": [{"part": "Mo", "count": 1, "Hirshfeld_charge_e": -0.88, "Hirshfeld_spin": 4.98}, {"part": "NH3", "count": 1, "distances_Å": {"Mo–N": 3.728}, "Hirshfeld_charge_e": -0.12, "Hirshfeld_spin": 0.02}], "zero_point_energy_eV": 0.953, "harmonic_wavenumbers_cm⁻¹": "61 80 91 1171 1677 1678 3474 3566 3568", "atoms_Å": "Mo 0.000 0.000 0.000; N -1.082 1.994 -2.958; H -1.849 1.602 -2.417; H -0.547 2.519 -2.269; H -0.492 1.188 -3.155"}}], "notes_on_the_results": {"doubts": ["The quintet of Mo(NH3) lies too close to its septet to be sure of its spin."]}, "run_times": ["search over shapes, conformers and spins, with the learned potential OrbMol-v2 (5 atoms): 26 s on 4 vCPUs (Intel Xeon).", "ωB97X-D3(BJ) relaxations of a neutral species, with its vibrations, and its single points in four functionals and with spin–orbit coupling, and its ions at that structure, its Hartree–Fock orbitals and its dipole in small fields, in PySCF, 3 runs (1 to 5 atoms): 23 to 441 s each on 4 vCPUs (AMD EPYC).", "CCSD(T) in a quadruple-zeta basis, in PySCF, 3 runs (5 atoms): 78 to 260 s each on 8 vCPUs (Intel Xeon).", "search over the ions' shapes, conformers and spins, with the learned potential OrbMol-v2, 2 runs (4 to 5 atoms): 15 to 29 s each on 4 vCPUs (AMD EPYC).", "ωB97X-D3(BJ) relaxations of a cation, with its vibrations, and its single points in four functionals and with spin–orbit coupling, in PySCF, 3 runs (1 to 5 atoms): 30 to 153 s each on 4 vCPUs (AMD EPYC).", "ωB97X-D3(BJ) relaxations of an anion, with its vibrations, and its single points in four functionals and with spin–orbit coupling, in PySCF, 2 runs (1 to 5 atoms): 40 to 379 s each on 4 vCPUs (AMD EPYC, Intel Xeon).", "ωB97X-D3(BJ) relaxations of an anion, with its vibrations, and its single points in four functionals and with spin–orbit coupling, in PySCF (5 atoms): 135 s on 8 vCPUs (Intel Xeon).", "CCSD(T) in a quadruple-zeta basis, in PySCF, 5 runs (1 to 4 atoms): 7 to 31 s each on 4 vCPUs (AMD EPYC).", "ωB97X-D3(BJ) relaxations of an anion, in PySCF (4 atoms): 21 s on 4 vCPUs (AMD EPYC)."]}